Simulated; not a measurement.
{"formula": "Cr5Rh", "space_group": "Cmmm", "property": "magnetic ground state among collinear orders", "method": {"name": "r²SCAN", "program": "dft", "known_error": "On metals of V to Ni other than oxides and halides in our tests, it told rightly whether a magnet has a net moment or is an antiferromagnet in 82 of 96, made strong magnets' net moments 14% too large on average, and gave moments to 13 of 22 that have no magnetic order. Its competing phases and elements may have used any of our builds. Put on one zero, their energies agreed within 0.13 meV per atom in nine of ten, but about one magnetic run in fifty ended in another state."}, "notes": ["The moments are spins alone, and a site's is that within a sphere whose radius is about 0.4 of its atom's shortest bond.", "A label such as Cr1 counts that element's sites, in the structure's order.", "The polarisation is averaged over about 0.1 eV.", "Moments that are too large can reverse the polarisation's sign, as they do in iron.", "r²SCAN puts the magnetic metals Cr, Fe and Co too low in energy beside many of their compounds, so one that has been made can seem unstable, most of all where that element is among its competing phases.", "In our tests r²SCAN made most magnetic metals' net moments too large, a few by over half. A weak moment can be several times too large, and even a large one may not be real.", "r²SCAN's large moments on Cr made several metals' volumes over 5% too large in our tests."], "caution": "Some of these results are doubtful; see the notes after them.", "values": {"magnetic_order": "ferrimagnetic", "kind_of_order_is_decided_in_this_method": true, "net_moment_μB_per_formula_unit": 3.18, "magnetisation_T": 0.46, "site_moments_μB": {"Cr1": 2.73, "Cr2": 2.68, "Cr3": -2.65, "Rh": 0.32}, "spin_polarisation_at_fermi_level_percent": 83, "list_of_orders": [{"order": "the ground state's order (spins opposed in all of the Cr2–Cr3 pairs at 2.57 Å, all of the Cr1–Cr3 pairs at 2.57 Å, all of the Cr2–Cr3 pairs at 2.59 Å and none of the Cr2–Cr2 pairs at 2.92 Å)", "energy_meV_per_magnetic_atom": 0}, {"order": "spins opposed in none of the Cr2–Cr3 pairs at 2.57 Å, all of the Cr1–Cr3 pairs at 2.57 Å, all of the Cr2–Cr3 pairs at 2.59 Å and all of the Cr2–Cr2 pairs at 2.92 Å", "energy_meV_per_magnetic_atom": 231}, {"order": "spins opposed in all of the Cr2–Cr3 pairs at 2.57 Å, none of the Cr1–Cr3 pairs at 2.57 Å, all of the Cr2–Cr3 pairs at 2.59 Å and none of the Cr2–Cr2 pairs at 2.92 Å", "energy_meV_per_magnetic_atom": 246}]}, "structure": {"cell": {"a": 4.223, "b": 12.635, "c": 3.006}, "sites": [["Cr", "2a", 0, 0, 0], ["Cr", "4i", 0, 0.3301, 0], ["Cr", "4j", 0, 0.1651, 0.5], ["Rh", "2c", 0.5, 0, 0.5]], "relaxed_in": "r²SCAN", "starting_structure": "a calculated one from the Alexandria database"}, "ground_state": {"method": "r²SCAN", "program": "dft", "energy_above_hull_meV_per_atom": 54}, "notes_on_the_results": {"notes": ["By their coarse meshes of k-points, the list's energies can be several meV off.", "Spins are opposed in all of the Cr2–Cr3 pairs at 2.57 Å and in all of the Cr1–Cr3 pairs at 2.57 Å.", "This is the lowest state found from 31 collinear starts. The list's distances and energies, per Cr, are from rougher runs with fewer k-points, on the structure relaxed from parallel spins. Some spins of a parallel start turned over by themselves, so there is no relaxed parallel state to compare with. The list leaves out further states, from +290 up."]}}